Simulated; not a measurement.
{"material": "amorphous SiO₂/largely crystalline HfO₂ with an oxide layer of 75% Ti and 25% Ce", "family": "dipole layers between amorphous silica and largely crystalline hafnia", "design": {"dopant": "Ti", "codopant": "Ce", "share": 25}, "added_cations_1e14_per_cm2": {"Ce": 1.81, "Ti": 5.44}, "method": "Learned potentials made this structure. NEP89 quenched the two films, and PET-MAD relaxed them, and then, with every mass set to 25 u, melted the middle of the stack at 5000 K, held it at 3200 K for 4.5 ps, cooled it to 1400 K in 9 ps and then to 100 K, and relaxed it. r²SCAN at 500 eV (PAW, Γ point, dipole correction) then relaxed it for up to 12 steps, towards 0.12 eV/Å. Atoms tagged 0 stayed where the potentials put them, and those tagged 2 moved as one body. The undoped stacks' and crystalline oxides' values were calculated beforehand in the DFT code, with the same PAW files. A threshold shift is the vacuum step of a blank, which is the same stack with a layer of HfO₂, less this stack's.", "check_against_measurements": "This method missed its check: for six elements, differences between mean shifts were 0.32 V off, where 0.25 was allowed and predicting no change gives 0.44. That supports a large change's direction, and not its size. The other quantities are unchecked. No measured shift was compared for Ce. Measured with Ti alone, in other stacks: about +0.25 V for 1 nm of its oxide (Maeng et al., Applied Physics Letters 96, 082905, 2010).", "limits": "There is no silicon channel, gate metal or fixed charge, and the layer was put at the interface by hand. The potentials have no explicit long-range electrostatics. PET-MAD's energies favour large dipoles more than r²SCAN's do, so it probably exaggerates differences between layers. The slab's free faces can set its gap. The melt's height is fixed by an assumed volume for each oxide, which the added thickness mostly repeats.", "note": "This is one small glass. Its step scatters from glass to glass by 0.6 to 1.2 V, depending on the layer, so only the mean of many is a prediction. A state's shares are as the DFT code divides it among the atoms, and another division would give other shares.", "zero_of_the_shifts": "The blank only adds HfO₂ to HfO₂, which should shift nothing, yet its vacuum step lies 0.26 ± 0.05 V from that of the stack with no layer, for an unknown cause. So the zero of these shifts is unsure by about that much, and those from the blank were mostly more negative than the measured ones.", "threshold_shift_of_all_cells_V": {"mean": -0.278, "standard_error": 0.061, "cells": 122, "mean_from_the_stack_with_no_layer": -0.015}, "r2SCAN": {"vacuum_step_hafnia_less_silica_eV": -1.809, "slab_gap_eV": 1.516, "highest_filled_state_shares": {"O": 0.94, "Si": 0.01, "Hf": 0.04, "Ti": 0.01, "Ce": 0.01}, "lowest_empty_state_shares": {"O": 0.04, "Si": 0.0, "Hf": 0.0, "Ti": 0.0, "Ce": 0.96}, "threshold_shift_V": 0.316, "largest_force_left_eV_per_angstrom": 0.331, "dopants": {"Ce": {"effective_coordination_number": 4.73, "oxygen_bond_angstrom": 2.205, "share_of_its_oxygens_on_Si": 0.55, "share_of_its_oxygens_on_Hf": 0.36}, "Ti": {"effective_coordination_number": 4.22, "oxygen_bond_angstrom": 1.867, "share_of_its_oxygens_on_Si": 0.38, "share_of_its_oxygens_on_Hf": 0.38}}, "Si_O_Si_bridges": 39, "oxygens_on_one_Si": 19, "O_O_bonds": 0}, "HSE06_on_that_structure": {"vacuum_step_hafnia_less_silica_eV": -1.931, "slab_gap_eV": 2.935}, "structure_from_the_learned_potentials": {"cell_angstrom": [10.5, 10.5, 29.0], "elements": "O Si Si O O Si Si O O Si O O Si O O O O O Si O O O O O O O O O Si O O Si O O O Si Si O O O Si O O O Si O O Si O O Si Si Si O Si O O O O Si O O Si Si Si O Si Si O O O O Hf Hf O Hf Hf O O O Hf Hf O O O O O O O O O O Hf O O O Hf Hf Hf O O O O O O Hf O Hf O O O O O O O O O Hf Hf Hf O O O Hf O O O Hf O O Hf Hf Hf O O Hf O O Hf O O Hf O Hf O O Ti Ti O Ti O Ti O Ti O O O O Ce O O Ti O O O Ce O O", "tags": "100010111110100100110000101010101110111100001000010111000110101000100110121112112212122212122221121221112221121211222221211111121211212222111122111111111111111111111111", "positions_angstrom": [[10.099, 10.332, 10.188], [2.773, 7.508, 6.1], [5.548, 6.995, 6.904], [3.584, 1.217, 7.845], [2.015, 0.61, 10.101], [3.217, 6.475, 8.611], [0.341, 4.946, 10.501], [6.483, 8.733, 17.069], [4.568, 0.242, 10.026], [7.375, 7.435, 16.717], [8.378, 2.461, 9.353], [2.497, 7.604, 7.7], [2.812, 2.334, 13.671], [8.548, 8.969, 5.942], [0.393, 4.509, 6.679], [10.23, 10.247, 12.696], [6.854, 7.806, 7.416], [10.115, 5.268, 9.042], [3.353, 1.15, 9.429], [4.851, 4.927, 18.412], [9.142, 8.653, 8.513], [6.147, 5.694, 6.143], [2.276, 0.732, 5.713], [8.913, 0.657, 7.48], [1.864, 4.408, 10.669], [10.33, 0.14, 5.335], [2.055, 1.122, 12.872], [8.212, 4.478, 7.386], [5.92, 0.841, 10.662], [4.796, 1.503, 5.563], [9.952, 3.74, 11.084], [2.027, 4.667, 6.633], [7.524, 4.143, 11.649], [2.91, 6.845, 10.149], [3.584, 2.737, 9.645], [0.05, 9.358, 8.933], [5.003, 3.516, 9.509], [4.111, 1.744, 14.404], [5.411, 8.465, 14.5], [7.097, 3.416, 14.153], [6.69, 4.342, 6.843], [7.545, 0.778, 5.219], [4.416, 7.71, 5.948], [2.776, 3.269, 6.223], [7.373, 4.718, 13.206], [5.593, 3.934, 7.986], [2.401, 5.958, 5.665], [9.656, 5.201, 7.494], [9.346, 6.672, 6.884], [7.89, 8.826, 12.222], [8.824, 0.057, 5.947], [3.253, 4.617, 11.496], [1.588, 7.514, 10.859], [0.908, 8.224, 9.604], [1.202, 10.078, 6.04], [2.55, 5.073, 8.121], [4.798, 6.534, 8.265], [0.487, 6.38, 11.301], [4.591, 4.744, 10.505], [6.364, 1.635, 5.976], [5.989, 2.436, 10.24], [6.475, 1.238, 7.558], [8.503, 3.008, 10.946], [3.366, 1.736, 6.33], [7.773, 1.135, 8.542], [0.888, 9.844, 7.631], [6.415, 5.553, 18.637], [8.456, 7.984, 7.208], [6.737, 3.186, 5.731], [3.271, 5.918, 12.5], [7.246, 0.199, 9.826], [1.851, 8.677, 5.447], [4.555, 3.159, 19.599], [4.63, 2.106, 23.355], [9.871, 2.008, 20.05], [6.602, 0.454, 18.117], [1.167, 8.358, 19.669], [2.879, 0.958, 23.779], [8.467, 1.663, 11.858], [9.961, 4.503, 20.013], [2.877, 10.024, 22.252], [6.383, 10.022, 22.25], [6.464, 6.129, 17.002], [4.63, 3.359, 21.773], [4.671, 10.081, 18.342], [6.382, 8.649, 23.72], [9.88, 8.648, 23.731], [8.141, 8.611, 21.769], [1.048, 5.708, 14.404], [2.878, 6.21, 23.78], [2.816, 1.988, 20.064], [4.63, 0.634, 21.964], [9.878, 4.768, 22.256], [8.13, 5.887, 21.96], [6.381, 0.957, 23.778], [5.804, 0.562, 16.271], [8.18, 8.394, 19.63], [4.63, 7.357, 23.352], [2.987, 5.862, 18.302], [1.122, 8.611, 21.769], [8.132, 3.361, 21.772], [9.954, 7.189, 19.84], [6.394, 4.483, 20.13], [6.099, 5.738, 13.461], [1.129, 0.638, 21.963], [2.876, 4.77, 22.258], [4.628, 5.884, 21.965], [1.17, 3.16, 19.655], [4.096, 2.187, 17.931], [6.381, 3.399, 23.726], [2.819, 9.752, 20.019], [8.132, 0.638, 21.96], [9.922, 9.74, 20.174], [2.892, 7.194, 19.907], [1.129, 3.36, 21.776], [2.876, 8.65, 23.72], [6.38, 6.209, 23.779], [8.132, 2.104, 23.354], [6.38, 4.771, 22.255], [8.085, 3.123, 19.638], [4.631, 8.609, 21.769], [2.841, 4.531, 20.002], [4.099, 7.644, 17.773], [4.557, 9.163, 16.322], [8.324, 9.88, 18.269], [0.863, 9.63, 18.066], [1.205, 4.547, 17.995], [8.131, 7.357, 23.351], [2.757, 10.144, 16.535], [9.876, 3.397, 23.73], [9.912, 0.625, 18.612], [2.854, 0.716, 18.356], [1.126, 7.358, 23.353], [1.26, 7.128, 17.831], [9.877, 6.205, 23.781], [9.88, 10.019, 22.254], [9.88, 0.954, 23.781], [1.127, 5.885, 21.965], [4.621, 8.458, 19.599], [9.988, 5.328, 16.275], [6.425, 7.032, 19.478], [9.915, 5.756, 18.354], [2.88, 3.399, 23.731], [1.129, 2.104, 23.358], [3.386, 3.383, 12.555], [0.189, 8.123, 15.39], [9.891, 6.382, 14.794], [8.818, 10.341, 11.647], [7.637, 10.289, 14.426], [1.52, 8.535, 16.441], [7.985, 4.814, 18.425], [1.425, 4.564, 15.776], [1.837, 3.08, 14.784], [1.303, 10.448, 11.736], [3.015, 7.925, 15.442], [8.311, 1.842, 18.008], [6.308, 1.97, 19.554], [1.921, 8.699, 11.915], [4.207, 6.388, 14.28], [3.027, 5.281, 16.213], [8.762, 5.505, 13.627], [7.214, 8.704, 13.919], [8.612, 7.336, 17.791], [5.998, 0.584, 12.226], [1.066, 1.763, 18.106], [6.206, 1.505, 14.255], [6.45, 9.602, 20.06], [8.037, 7.51, 15.217]]}, "structure_after_r2SCAN": {"cell_angstrom": [10.5, 10.5, 29.0], "elements": "O Si Si O O Si Si O O Si O O Si O O O O O Si O O O O O O O O O Si O O Si O O O Si Si O O O Si O O O Si O O Si O O Si Si Si O Si O O O O Si O O Si Si Si O Si Si O O O O Hf Hf O Hf Hf O O O Hf Hf O O O O O O O O O O Hf O O O Hf Hf Hf O O O O O O Hf O Hf O O O O O O O O O Hf Hf Hf O O O Hf O O O Hf O O Hf Hf Hf O O Hf O O Hf O O Hf O Hf O O Ti Ti O Ti O Ti O Ti O O O O Ce O O Ti O O O Ce O O", "tags": "100010111110100100110000101010101110111100001000010111000110101000100110121112112212122212122221121221112221121211222221211111121211212222111122111111111111111111111111", "positions_angstrom": [[10.111, 10.354, 10.162], [2.773, 7.508, 6.1], [5.548, 6.995, 6.904], [3.584, 1.217, 7.845], [2.032, 0.662, 10.106], [3.217, 6.475, 8.611], [0.42, 4.908, 10.456], [7.048, 8.637, 16.562], [4.569, 0.21, 9.968], [7.954, 7.37, 16.157], [8.443, 2.444, 9.271], [2.497, 7.604, 7.7], [3.242, 2.178, 13.544], [8.548, 8.969, 5.942], [0.393, 4.509, 6.679], [10.522, 10.547, 12.674], [6.854, 7.806, 7.416], [10.115, 5.268, 9.042], [3.376, 1.164, 9.416], [5.442, 4.837, 17.8], [9.142, 8.653, 8.513], [6.147, 5.694, 6.143], [2.276, 0.732, 5.713], [8.913, 0.657, 7.48], [1.969, 4.455, 10.664], [10.33, 0.14, 5.335], [2.625, 0.833, 12.876], [8.212, 4.478, 7.386], [5.942, 0.783, 10.569], [4.796, 1.503, 5.563], [10.153, 3.585, 10.978], [2.027, 4.667, 6.633], [7.736, 4.286, 11.248], [2.926, 6.831, 10.155], [3.632, 2.742, 9.641], [0.05, 9.358, 8.933], [5.066, 3.488, 9.48], [4.649, 1.872, 14.246], [5.879, 8.38, 14.037], [6.972, 3.797, 13.729], [6.69, 4.342, 6.843], [7.545, 0.778, 5.219], [4.416, 7.71, 5.948], [2.776, 3.269, 6.223], [7.676, 4.916, 12.765], [5.593, 3.934, 7.986], [2.401, 5.958, 5.665], [9.656, 5.201, 7.494], [9.346, 6.672, 6.884], [8.379, 8.604, 11.676], [8.824, 0.057, 5.947], [3.394, 4.568, 11.428], [1.591, 7.489, 10.831], [0.916, 8.225, 9.605], [1.202, 10.078, 6.04], [2.55, 5.073, 8.121], [4.798, 6.534, 8.265], [0.507, 6.344, 11.293], [4.706, 4.741, 10.437], [6.364, 1.635, 5.976], [6.033, 2.394, 10.216], [6.475, 1.238, 7.558], [8.645, 3.0, 10.799], [3.366, 1.736, 6.33], [7.773, 1.135, 8.542], [0.888, 9.844, 7.631], [6.998, 5.461, 18.031], [8.456, 7.984, 7.208], [6.737, 3.186, 5.731], [3.655, 5.815, 12.47], [7.266, 0.177, 9.779], [1.851, 8.677, 5.447], [5.178, 3.076, 19.008], [5.234, 1.989, 22.745], [10.463, 1.905, 19.442], [7.201, 0.356, 17.584], [1.759, 8.282, 19.062], [3.483, 0.841, 23.17], [8.422, 1.756, 11.837], [10.53, 4.39, 19.432], [3.481, 9.907, 21.642], [6.987, 9.905, 21.64], [7.047, 6.042, 16.38], [5.234, 3.242, 21.164], [5.264, 9.991, 17.782], [6.986, 8.532, 23.11], [10.484, 8.532, 23.122], [8.745, 8.494, 21.159], [1.482, 5.376, 13.838], [3.482, 6.094, 23.171], [3.44, 1.905, 19.468], [5.234, 0.518, 21.355], [10.482, 4.652, 21.646], [8.734, 5.77, 21.351], [6.985, 0.84, 23.168], [6.462, 0.444, 15.706], [8.785, 8.312, 19.032], [5.234, 7.24, 22.742], [3.567, 5.763, 17.749], [1.726, 8.494, 21.159], [8.736, 3.244, 21.162], [10.551, 7.103, 19.268], [6.981, 4.385, 19.518], [6.782, 6.29, 12.846], [1.733, 0.521, 21.353], [3.48, 4.653, 21.649], [5.232, 5.767, 21.356], [1.759, 3.044, 19.074], [4.772, 2.081, 17.349], [6.985, 3.282, 23.117], [3.389, 9.659, 19.4], [8.736, 0.521, 21.35], [10.531, 9.653, 19.561], [3.494, 7.104, 19.324], [1.733, 3.243, 21.166], [3.48, 8.533, 23.11], [6.984, 6.092, 23.169], [8.736, 1.988, 22.744], [6.984, 4.654, 21.646], [8.688, 3.027, 19.035], [5.235, 8.492, 21.159], [3.446, 4.429, 19.408], [4.704, 7.519, 17.178], [5.119, 9.108, 15.792], [8.924, 9.794, 17.675], [1.379, 9.499, 17.428], [1.76, 4.459, 17.466], [8.735, 7.24, 22.742], [3.333, 10.057, 15.985], [10.48, 3.28, 23.12], [10.505, 0.54, 17.991], [3.483, 0.657, 17.782], [1.73, 7.241, 22.743], [1.858, 7.032, 17.257], [10.481, 6.088, 23.171], [10.484, 9.902, 21.644], [10.484, 0.837, 23.171], [1.731, 5.768, 21.355], [5.228, 8.341, 19.0], [10.53, 5.254, 15.77], [7.005, 6.93, 18.877], [10.479, 5.675, 17.812], [3.484, 3.283, 23.121], [1.733, 1.987, 22.748], [3.539, 3.267, 12.382], [0.767, 7.928, 14.785], [10.442, 6.231, 14.21], [9.009, 10.39, 11.729], [8.086, 10.142, 13.573], [2.059, 8.43, 15.859], [8.562, 4.731, 17.829], [1.875, 4.432, 15.354], [2.179, 2.806, 14.638], [1.572, 10.412, 11.755], [3.56, 7.809, 14.93], [8.896, 1.762, 17.4], [6.924, 1.868, 19.007], [1.956, 8.608, 11.931], [4.867, 6.262, 14.034], [3.524, 5.166, 15.684], [9.191, 5.307, 13.239], [7.634, 8.423, 13.302], [9.188, 7.249, 17.225], [6.004, 0.466, 12.12], [1.682, 1.66, 17.535], [6.701, 1.587, 13.832], [7.057, 9.504, 19.458], [8.611, 7.484, 14.669]]}, "run_times": ["melt and quench of 2 cells with the learned potential PET-MAD, 64 runs (168 atoms): 2,931 to 5,860 s each on 4 vCPUs (AMD EPYC).", "r²SCAN relaxation, 128 runs (168 atoms): 215 to 11,271 s each on 16 vCPUs (AMD EPYC, Intel Xeon).", "HSE06 single point, 4 runs (168 atoms): 455 to 694 s each on 16 vCPUs (AMD EPYC)."]}